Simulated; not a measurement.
{"property": "hyperfine couplings of a paramagnetic defect, as ESR and ENDOR would see them", "host": "α-Al₂O₃", "formula": "Al2O3", "defect": "Rh on a site of Al", "symbol": "Rh_Al", "charge": -3, "spin_S": "1/2", "method": "Every coupling is calculated by DFT, and not measured, in the plane-wave PAW program VASP 6.6.1 (a patched build), with the tensors as in Szász, Hornos, Marsman and Gali (Phys. Rev. B 88, 075202). Each is under its method's name: the screened hybrid HSE06; DD-PBE0, an unscreened hybrid with a share of 1/ε∞ = 0.322 of exact exchange (with ε∞ from r²SCAN in our DFT code); the meta-GGA r²SCAN; or the GGA PBEsol. With less exact exchange a trapped carrier tends to spread further. The cell has 190 sites, on r²SCAN's lattice from our DFT code, with the Γ point alone, a cutoff of 400 eV and the PAW files Al_GW, O and Rh_sv_GW. The starting structure and the spin came from an earlier search over sites, shapes and spins, in r²SCAN and HSE06 in our DFT code. HSE06 relaxed it at that spin, aiming at forces under 0.05 eV/Å. Each method was then made self-consistent at that one structure and spin, from HSE06's orbitals. The contact term includes VASP's perturbative term for the core's polarisation at O and Rh, which VASP finds with a GGA's potential in every method. It leaves out the frozen core's polarisation at Al. The calculation is scalar-relativistic, with no spin–orbit coupling, and so has no g shift and no orbital term. It has no vibrations either. Nuclear spins, moments and abundances are from EasySpin's table, after Stone (IAEA INDC(NDS)-0658 and 0650).", "lab_check": "For transition-metal guests' own nuclei, the method missed its check against 28 measured couplings: HSE06's median error in a coupling's size was 39%, with 8 within 30%. DD-PBE0's was 39%, r²SCAN's 51% and PBEsol's 48%. Even the 16 d³ and d⁵ ions of V to Fe, which have little orbital moment, were all too small in size in HSE06, by 30 to 57%. The 5 d⁷ and d⁸ ions of Co, Ni and Cu, whose orbital term is left out, were all too large, by 15 to 216%. For nuclei other than transition-metal guests' own, the method passed its check against 73 measured couplings of 45 centres: HSE06's median error in a coupling's size was 7%, with 65 within 30%. DD-PBE0's was 7%, r²SCAN's 10% and PBEsol's 19%. HSE06's median error in 16 measured quadrupole couplings' sizes was 8%, and 58 of 71 centres had the point group of their source's model. Signs weren't checked, and many of the measured values were read from abstracts or from others' tables. Another 8 measured centres have no finished calculation.", "known_error": "In tests in HSE06 on a few centres, the largest coupling of the atom with the most spin changed by up to 7% in a cell twice as large (5 centres, in SiC, AlN, Si₃N₄ and HfO₂), by up to 3% with a higher cutoff and finer grids (9 centres), and by under 1% when relaxed further (10). In the first two of those tests, weaker couplings changed by up to 11% and 6%. All of those were at the Γ point. For five more centres in smaller cells of InGaZnO₄, In₂O₃ and ZnO, three of them at a mean-value point, the higher cutoff and finer grids changed none by over 4%. In narrower gaps the spin reaches further, and the errors are larger: for Se⁺ in Si, in PBEsol, 512 sites on a mesh changed the nearest Si's coupling by about 20%, and a weaker one by over a factor of two. Each PAW file was tested on a few small radicals or free ions, against all-electron X2C in PySCF in the same functional, with the coupling's operator by our own code. Each isotope below has VASP's error in a for the worst test with s-like spin, and for the worst with pure p or d spin, whose a comes from polarisation alone, where there was such a test. Those errors are percentages of the all-electron HSE06 value, and a positive one lies on the side away from zero. With p or d spin, much of r²SCAN's and PBEsol's difference from HSE06 in a is this error in the core's treatment, so b and the atoms' spins compare the functionals more fairly. The field gradients weren't tested in that way. Quadrupole couplings of B, Zn, Ga, Ge and In may be somewhat off. Searching 47 defects again, with three times the random moves, found a state that was over 0.1 eV lower at 5 of their 154 stable charges (3%), all in oxides.", "definitions": "Couplings are for H = S·A·I, with the state's whole spin S, and include the sign of the isotope's magnetic moment. The isotropic part a is the contact term. The axial part b is half of the dipolar principal value of largest size, so an axial tensor has a + 2b along its axis and a − b across it. At g = 2, 28.0 MHz splits a line by 1 mT. Vzz is the electric field gradient's principal value of largest size, and η is |Vxx − Vyy|/|Vzz|. In the methods other than HSE06, b and Vzz are from the principal values whose axes lie nearest to HSE06's. An atom's spin is the net spin, in electrons, of all the space that is nearer to it than to any other atom, so a vacancy's is shared among its neighbours. The parts by angular momentum are those within its PAW sphere, which misses much of a diffuse orbital and can take in some of a neighbour's. Places are in Å from the defect's middle. They and the axes are in the Cartesian frame of the primitive cell below. A small v is a vacancy.", "notes": ["In the search this charge was never the lowest, at any Fermi level in the gap, so it would be seen only out of equilibrium, as after light or irradiation.", "Spin lies in the d shell of Rh. Except in high-spin d⁵ and octahedral d³, the missing orbital term can change its couplings by up to a factor of three, or even their sign.", "The quadrupole coupling of Al may be somewhat too small, through its PAW file."], "structure_in_HSE06": {"in_words": "One Rh lies 0.68 Å from a 6-fold site of Al, with 4 O at 2.05 to 2.56 Å and 1 Al at 2.29 Å. Of the host's other atoms, these have drawn apart: O–Al from 1.97 to 2.74 Å, Al–O from 1.97 to 2.76 Å and Al–O from 1.97 to 2.74 Å.", "atoms_as_element_x_y_z_spin": ["Rh 0.00 0.00 0.00 0.85", "O -0.74 1.90 0.19 0.03", "O -0.98 -1.80 0.17 0.03", "O 2.10 -0.14 0.22 0.05", "Al 0.12 0.00 2.28 -0.03", "O -1.42 -0.03 -2.13 0.02"]}, "spin_on_all_atoms_by_element": {"HSE06": {"Al": -0.01, "O": 0.16, "Rh": 0.85}, "DD-PBE0": {"Al": -0.01, "O": 0.15, "Rh": 0.86}, "r²SCAN": {"Al": -0.01, "O": 0.17, "Rh": 0.84}, "PBEsol": {"Al": 0.01, "O": 0.21, "Rh": 0.78}}, "isotopes": {"¹⁰³Rh": {"I": "1/2", "γ/2π_MHz/T": -1.348, "natural_abundance_percent": 100.0, "tests_on_radicals": {"with pure d spin": {"all_electron_a_in_HSE06_MHz": 95.3, "VASP's_error_percent": {"HSE06": 2, "r²SCAN": 7, "PBEsol": 1}}}}, "¹⁷O": {"I": "5/2", "γ/2π_MHz/T": -5.774, "Q_barn": -0.0256, "natural_abundance_percent": 0.038, "tests_on_radicals": {"with s-like spin": {"all_electron_a_in_HSE06_MHz": -275, "VASP's_error_percent": {"HSE06": 3, "r²SCAN": 15, "PBEsol": 6}}, "with pure p spin": {"all_electron_a_in_HSE06_MHz": -58.8, "VASP's_error_percent": {"HSE06": 5, "r²SCAN": 69, "PBEsol": 19}}, "VASP's_error_in_b_in_HSE06_percent": 2}}, "²⁷Al": {"I": "5/2", "γ/2π_MHz/T": 11.103, "Q_barn": 0.1466, "natural_abundance_percent": 100.0, "tests_on_radicals": {"with s-like spin": {"all_electron_a_in_HSE06_MHz": 640, "VASP's_error_percent": {"HSE06": -1, "r²SCAN": -5, "PBEsol": 0}}, "with pure p spin": {"all_electron_a_in_HSE06_MHz": -118, "VASP's_error_percent": {"HSE06": 4, "r²SCAN": 11, "PBEsol": -4}}, "VASP's_error_in_b_in_HSE06_percent": 0}}}, "about_the_shells": "No symmetry was imposed on the runs. The approximate point group has those of the crystal's operations that keep the nearby atoms within 0.07 Å (0.2 Å in a flexible network, if its bonds match), and the main spins and their couplings within 15%, in HSE06 or on a mesh if one was run. Spins and tensors are averaged over it, since the supercell and its k-point often have less symmetry than the defect. Where they split like nuclei by more than that, the group found is too low. A shell is the nuclei of one element that lie about as far from the defect's middle and whose principal values match within about 5% of the largest, by symmetry or by chance. Its values are their mean, and its place, neighbours and axis are those of one of them. Only the defect's own atoms, those with the most spin and the most strongly coupled are given, and none that lies nearly as close to the defect's image in the next cell. The values are for one frozen structure, whose spin can be gathered on fewer atoms than ESR finds. A real centre that hops or tunnels between like distortions shows their average, and one on another of the host's sites may differ.", "approximate_point_group": "C1", "shells": [{"nucleus": "¹⁰³Rh", "count": 1, "role": "the defect's own and the one with the most spin in HSE06", "place_Å": "0.00 0.00 0.00", "neighbours": "3 O at 2.05 to 2.12 Å and 1 Al at 2.29 Å", "spin_on_each_atom": {"HSE06": 0.849, "DD-PBE0": 0.864, "r²SCAN": 0.843, "PBEsol": 0.777}, "spin_in_its_sphere_in_HSE06": {"s": 0.001, "p": 0.012, "d": 0.794}, "isotropic_a_MHz": {"HSE06": 80.0, "DD-PBE0": 92.3, "r²SCAN": 108, "PBEsol": 39.8}, "core's_part_of_a_in_HSE06_MHz": 15.2, "axial_b_MHz": {"HSE06": 24.3, "DD-PBE0": 24.3, "r²SCAN": 23.0, "PBEsol": 23.7}, "principal_values_in_HSE06_MHz": [129, 66.3, 45.2], "axis_of_b_in_HSE06": "-0.21 -0.08 0.97"}, {"nucleus": "¹⁷O", "count": 1, "place_Å": "2.10 -0.14 0.22", "from_the_nearest_atom_with_the_most_spin_Å": 2.12, "neighbours": "3 Al at 1.79 to 1.86 Å and 1 Rh at 2.12 Å", "spin_on_each_atom": {"HSE06": 0.053, "DD-PBE0": 0.05, "r²SCAN": 0.059, "PBEsol": 0.068}, "spin_in_its_sphere_in_HSE06": {"s": 0.005, "p": 0.04}, "isotropic_a_MHz": {"HSE06": -41.4, "DD-PBE0": -41.6, "r²SCAN": -45.0, "PBEsol": -39.5}, "core's_part_of_a_in_HSE06_MHz": 6.76, "axial_b_MHz": {"HSE06": -9.69, "DD-PBE0": -9.22, "r²SCAN": -10.9, "PBEsol": -11.7}, "principal_values_in_HSE06_MHz": [-60.8, -31.8, -31.5], "axis_of_b_in_HSE06": "1.00 -0.08 -0.02", "quadrupole_coupling_eQVzz/h_MHz": {"HSE06": -1.36, "DD-PBE0": -1.42, "r²SCAN": -1.26, "PBEsol": -1.0}, "η_in_HSE06": 0.55}, {"nucleus": "²⁷Al", "count": 1, "place_Å": "0.12 0.00 2.28", "from_the_nearest_atom_with_the_most_spin_Å": 2.29, "neighbours": "3 O at 1.78 Å", "spin_on_each_atom": {"HSE06": -0.026, "DD-PBE0": -0.029, "r²SCAN": -0.031, "PBEsol": -0.015}, "spin_in_its_sphere_in_HSE06": {"s": -0.006, "p": -0.007, "d": -0.003}, "isotropic_a_MHz": {"HSE06": -56.0, "DD-PBE0": -63.5, "r²SCAN": -65.7, "PBEsol": -33.8}, "axial_b_MHz": {"HSE06": -1.53, "DD-PBE0": -1.95, "r²SCAN": -2.12, "PBEsol": -0.36}, "principal_values_in_HSE06_MHz": [-59.1, -54.7, -54.3], "axis_of_b_in_HSE06": "0.12 0.00 0.99", "quadrupole_coupling_eQVzz/h_MHz": {"HSE06": 5.98, "DD-PBE0": 5.92, "r²SCAN": 5.29, "PBEsol": 6.09}, "η_in_HSE06": 0.2}, {"nucleus": "¹⁷O", "count": 1, "place_Å": "-1.42 -0.03 -2.13", "from_the_nearest_atom_with_the_most_spin_Å": 2.56, "neighbours": "3 Al at 1.78 to 1.88 Å", "spin_on_each_atom": {"HSE06": 0.023, "DD-PBE0": 0.022, "r²SCAN": 0.025, "PBEsol": 0.03}, "spin_in_its_sphere_in_HSE06": {"s": 0.002, "p": 0.013}, "isotropic_a_MHz": {"HSE06": -17.1, "DD-PBE0": -16.8, "r²SCAN": -19.0, "PBEsol": -19.2}, "core's_part_of_a_in_HSE06_MHz": 2.12, "axial_b_MHz": {"HSE06": -3.29, "DD-PBE0": -3.17, "r²SCAN": -3.63, "PBEsol": -4.1}, "principal_values_in_HSE06_MHz": [-23.7, -13.9, -13.8], "axis_of_b_in_HSE06": "0.30 0.10 0.95", "quadrupole_coupling_eQVzz/h_MHz": {"HSE06": 2.95, "DD-PBE0": 2.99, "r²SCAN": 2.81, "PBEsol": 2.6}, "η_in_HSE06": 0.67}, {"nucleus": "¹⁷O", "count": 1, "place_Å": "-2.96 -0.13 0.16", "from_the_nearest_atom_with_the_most_spin_Å": 2.97, "neighbours": "4 Al at 1.85 to 2.00 Å", "spin_on_each_atom": {"HSE06": 0.024, "DD-PBE0": 0.023, "r²SCAN": 0.024, "PBEsol": 0.026}, "spin_in_its_sphere_in_HSE06": {"s": 0.002, "p": 0.01}, "isotropic_a_MHz": {"HSE06": -16.4, "DD-PBE0": -16.0, "r²SCAN": -18.4, "PBEsol": -18.6}, "core's_part_of_a_in_HSE06_MHz": 1.49, "axial_b_MHz": {"HSE06": -2.48, "DD-PBE0": -2.46, "r²SCAN": -2.68, "PBEsol": -2.62}, "principal_values_in_HSE06_MHz": [-21.4, -14.0, -13.9], "axis_of_b_in_HSE06": "0.96 0.22 -0.16", "quadrupole_coupling_eQVzz/h_MHz": {"HSE06": 2.23, "DD-PBE0": 2.24, "r²SCAN": 2.11, "PBEsol": 2.07}, "η_in_HSE06": 0.19}, {"nucleus": "¹⁷O", "count": 1, "place_Å": "-0.74 1.90 0.19", "from_the_nearest_atom_with_the_most_spin_Å": 2.05, "neighbours": "3 Al at 1.81 to 1.83 Å and 1 Rh at 2.05 Å", "spin_on_each_atom": {"HSE06": 0.034, "DD-PBE0": 0.033, "r²SCAN": 0.037, "PBEsol": 0.043}, "spin_in_its_sphere_in_HSE06": {"p": 0.016}, "isotropic_a_MHz": {"HSE06": -4.02, "DD-PBE0": -4.19, "r²SCAN": -6.13, "PBEsol": -2.82}, "core's_part_of_a_in_HSE06_MHz": 3.03, "axial_b_MHz": {"HSE06": -5.42, "DD-PBE0": -5.25, "r²SCAN": -5.87, "PBEsol": -6.23}, "principal_values_in_HSE06_MHz": [-14.9, 1.89, 0.92], "axis_of_b_in_HSE06": "0.93 -0.36 -0.03", "quadrupole_coupling_eQVzz/h_MHz": {"HSE06": -1.46, "DD-PBE0": -1.52, "r²SCAN": -1.41, "PBEsol": -1.15}, "η_in_HSE06": 0.32}, {"nucleus": "¹⁷O", "count": 1, "place_Å": "-0.98 -1.80 0.17", "from_the_nearest_atom_with_the_most_spin_Å": 2.06, "neighbours": "3 Al at 1.77 to 1.87 Å and 1 Rh at 2.06 Å", "spin_on_each_atom": {"HSE06": 0.026, "DD-PBE0": 0.025, "r²SCAN": 0.027, "PBEsol": 0.033}, "spin_in_its_sphere_in_HSE06": {"p": 0.01}, "isotropic_a_MHz": {"HSE06": -2.65, "DD-PBE0": -2.71, "r²SCAN": -4.15, "PBEsol": -2.04}, "core's_part_of_a_in_HSE06_MHz": 1.95, "axial_b_MHz": {"HSE06": -4.29, "DD-PBE0": -4.19, "r²SCAN": -4.66, "PBEsol": -4.8}, "principal_values_in_HSE06_MHz": [-11.2, 2.32, 0.96], "axis_of_b_in_HSE06": "0.99 0.10 -0.11", "quadrupole_coupling_eQVzz/h_MHz": {"HSE06": -1.72, "DD-PBE0": -1.76, "r²SCAN": -1.68, "PBEsol": -1.46}, "η_in_HSE06": 0.32}, {"nucleus": "²⁷Al", "count": 1, "place_Å": "0.17 -2.84 1.02", "from_the_nearest_atom_with_the_most_spin_Å": 3.02, "neighbours": "6 O at 1.77 to 2.04 Å", "spin_on_each_atom": {"HSE06": 0.001, "DD-PBE0": 0.0, "r²SCAN": 0.001, "PBEsol": 0.001}, "spin_in_its_sphere_in_HSE06": {"s": 0.001}, "isotropic_a_MHz": {"HSE06": 6.27, "DD-PBE0": 5.94, "r²SCAN": 6.69, "PBEsol": 7.99}, "axial_b_MHz": {"HSE06": 0.8, "DD-PBE0": 0.79, "r²SCAN": 0.8, "PBEsol": 0.81}, "principal_values_in_HSE06_MHz": [7.86, 5.57, 5.38], "axis_of_b_in_HSE06": "-0.26 0.84 -0.47", "quadrupole_coupling_eQVzz/h_MHz": {"HSE06": -7.13, "DD-PBE0": -7.22, "r²SCAN": -6.87, "PBEsol": -6.82}, "η_in_HSE06": 0.45}], "agreement_between_methods": {"about": "Each is against HSE06. The overlap is 1 − Σ|s − s′|/Σ(|s| + |s′|) over all atoms, and is 1 where their spins are the same. The counts and the mean are over the shells above that have a principal value of 5 MHz or more in HSE06, and the mean is of the changes' sizes, in the principal value whose axis lies nearest to that of HSE06's largest.", "DD-PBE0": {"overlap_of_the_atoms'_spins": 0.99, "shells_with_the_same_sign_of_a": "8 of 8", "same_strongest_shell": true, "mean_change_in_the_largest_principal_value_percent": 4}, "r²SCAN": {"overlap_of_the_atoms'_spins": 0.99, "shells_with_the_same_sign_of_a": "8 of 8", "same_strongest_shell": true, "mean_change_in_the_largest_principal_value_percent": 14}, "PBEsol": {"overlap_of_the_atoms'_spins": 0.93, "shells_with_the_same_sign_of_a": "8 of 8", "same_strongest_shell": true, "mean_change_in_the_largest_principal_value_percent": 17}}, "host_crystal": {"space_group": "R-3c", "primitive_cell_Å": ["-4.7596 0.0000 0.0000", "2.3798 -4.1219 0.0000", "-2.3798 1.3740 4.3321"], "supercell_matrix": [[-2, -3, -1], [0, 2, -1], [3, 0, -1]], "nearest_image_Å": 12.7}, "run_times": ["a rough start in PBEsol or PBEsol+U, an HSE06 relaxation, and the couplings in HSE06 and then in the three other methods, in VASP (190 atoms): 3,368 s on 16 vCPUs (Intel Xeon)."]}